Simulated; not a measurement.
{"film": "amorphous InGaZnO₄ of low density (5.24 g/cm³)", "defect": "one added H", "method": "Plane-wave PAW DFT in VASP 6.6.1, with the potentials In_d, Ga_d_GW, Zn, O and H, at 450 eV, in a periodic amorphous cell of about 72 metal atoms, made self-consistent at the one k-point (¼, ¼, ¼). Each run begins with a rough one in PBEsol, which in a charged cell gives a BRMIX warning, as it starts from neutral atoms. Every run is a single point at a structure that r²SCAN relaxed in our DFT code, in a cell that a learned potential had quenched. A defect's structure is a minimum from a search about one site. It needn't be the lowest there, nor its charge the stable one. The cell has one defect for about 100 O, and a uniform background cancels any charge. Its O are matched to the perfect film's by the least movement, which also names any vacant site, and a distance from the defect is from the nearest of that site and its H. r²SCAN and LAK are meta-GGAs, and HSE06 is a screened hybrid. A quadrupole coupling, as NMR sees it, is C_Q = eQV_zz/h, where V_zz is the largest principal value in size of the electric field gradient at the nucleus, with the atoms at rest and no spin. η is that tensor's asymmetry, from 0 to 1, and near 1 the sign of C_Q means little. Q is 2.85783 for ²H, −25.58 for ¹⁷O, 772 for ¹¹⁵In, 107 for ⁷¹Ga and 122 for ⁶⁷Zn, in mb (Pyykkö, Mol. Phys. 116, 1328, 2018), the last good to 8%. The cores are frozen, so their polarisation is left out. The atoms described are any H, any hydroxyl's O, the nearest metal to any H on metal and, where electrons are trapped, the nearby metal or pair of metals whose spheres gain most s electrons in r²SCAN. Beside an H, those must also match the metals that hold the electrons in our DFT code. If that leaves no O or no metal, the most changed one is added, which is that within 4 Å whose 1s level the defect moves most, up or down. In, Ga and Zn count as bonded to O within 2.65, 2.35 and 2.5 Å, and to H within 2.45, 2.2 and 2.25, and H to O within 1.3.", "film's_making": "The film is modelled by 8 cubic, periodic and stoichiometric cells of 168 atoms, with no surface and no hydrogen of their own. A learned potential cooled each from a melt, at 10 K/ps from 1,900 to 700 K, in a swollen box that it then released, which left it less dense, with wider voids. r²SCAN relaxed the cells to zero pressure, though a cube keeps a shear stress of about 1 GPa, and aged them: it put a vacancy (neutral, and +2) or a proton at each O, or a hydride beside each metal atom, relaxed, undid that and relaxed again, and kept any form that was over 0.04 eV lower with no O–O or metal–metal bond. A wider search can still find lower ones. A sputtered or ALD film isn't made so, and its structure may differ.", "known_errors": "Against PySCF's r²SCAN with all electrons in 11 small molecules, the gradients at In, Ga and Zn were on average 10 to 12% too small with the usual potentials, and 2 to 4% with semicore ones, which free the next s and p shells. With either they were about 4% too small at O, and 3% too large at H. In four cells of amorphous InGaZnO₄, semicore potentials raised In's by 10%, Ga's by 9% and Zn's by 4%. No value here is corrected for that. In five defects' cells with the usual potentials, a cutoff of 600 eV or four k-points moved an element's in r²SCAN by under 1% on average. No larger cell was tried, and no second code has repeated a film.", "lab_check": "Against seven measured couplings of Zn, Ga and O in crystalline oxides and hydroxides, r²SCAN's median miss was 20%, which misses our bar of 15%, LAK's 20% and HSE06's 18%. r²SCAN's were 20 to 26% too small at three Ga, 43% at the one Zn, and up to 17% too large at three O. With semicore potentials, which we tried afterwards, its median miss was 18%. We found none at In or H, or in a film.", "series": "Quadrupole couplings: added H atoms in amorphous InGaZnO₄ of low density (5.24 g/cm³)", "cell": {"name": "cell 7, site 77", "atoms_with_no_defect": "In24 Ga24 Zn24 O96", "side_Å": 13.43, "film's_density_g/cm³": 5.24}, "charge": "−1", "hydrogen_is": "H on metal", "atoms_within_4_Å_of_the_defect_or_described_below,_by_their_numbers_in_this_cell,_xyz_in_Å": "H 168: 0.00 0.00 0.00; In 6: -1.24 -0.42 -1.29; In 9: 0.14 1.78 0.56; O 72: 2.24 -0.08 -0.84; O 131: -0.44 0.81 2.41; O 119: -2.66 0.37 0.07; O 126: -0.43 2.30 -1.43; Zn 60: -2.12 -0.06 1.87; O 133: 1.40 -1.50 1.97; O 77: -1.01 -2.47 -1.01; Zn 50: 2.63 -1.43 0.33; O 147: 0.08 -0.36 -3.08; Zn 55: 1.93 -0.94 -2.55; O 152: 1.97 2.69 0.59; Ga 36: 0.44 -3.60 -0.99; In 7: 0.09 -0.95 3.64; In 3: 0.29 1.70 -3.35; O 95: -1.83 -1.61 2.90; In 14: 3.50 1.47 -0.10; O 127: -2.55 -0.11 -2.89; O 74: -0.69 3.33 1.87; O 98: 1.84 -2.90 -1.97", "about_this_form": ["The perfect film here is a lower form of the cell, to which the search for this defect led.", "This form came from a search for H on metal, which usually isn't the lowest at this charge: in r²SCAN a hydroxyl beside a metal–metal bond is often lower.", "The film doesn't go back once this defect is undone, so its changes include a lasting rearrangement."], "nuclei": [{"nucleus": "²H of atom 168", "is": "an H on metal", "neighbours_(and_how_many_O_each_metal_has)": "In at 1.84 Å (4 O), In at 1.87 Å (4 O); nearest O at 2.40 and 2.58 Å", "C_Q_MHz": {"r²SCAN": 0.057, "LAK": 0.059, "HSE06": 0.059}, "η": {"r²SCAN": 0.45, "LAK": 0.44, "HSE06": 0.45}}, {"nucleus": "¹⁷O of atom 72", "is": "the most changed O within 4 Å", "neighbours_(and_how_many_O_each_metal_has)": "Zn at 1.83 Å (4 O), Zn at 1.95 Å (4 O), In at 2.13 Å (5 O)", "from_the_defect_Å": 2.4, "in_the_perfect_film": "Zn at 1.90 Å (4 O), Zn at 2.02 Å (4 O), In at 2.21 Å (5 O), In at 2.56 Å (6 O)", "moved_from_there_Å": 0.55, "in_the_perfect_film_in_r²SCAN": {"C_Q_MHz": 2.34, "η": 0.47}, "C_Q_MHz": {"r²SCAN": 5.08, "LAK": 4.82, "HSE06": 5.19}, "η": {"r²SCAN": 0.09, "LAK": 0.04, "HSE06": 0.12}}, {"nucleus": "¹¹⁵In of atom 6", "is": "the nearest metal to an H on metal", "neighbours": "O at 2.08, 2.09, 2.12 and 2.23 Å; H at 1.84 Å; nearest metal Zn at 2.92 Å", "from_the_defect_Å": 1.84, "in_the_perfect_film": "O at 2.04, 2.06, 2.10, 2.25 and 2.37 Å; nearest metal Zn at 2.72 Å", "moved_from_there_Å": 0.84, "in_the_perfect_film_in_r²SCAN": {"C_Q_MHz": 260, "η": 0.74}, "C_Q_MHz": {"r²SCAN": 215, "LAK": 212, "HSE06": 224}, "η": {"r²SCAN": 0.85, "LAK": 0.87, "HSE06": 0.84}}], "other_atoms_within_4_Å": {"columns": "the atom (and its neighbours), its distance from the defect in Å, C_Q in MHz in the perfect film in r²SCAN, the same here in r²SCAN, LAK and HSE06, and η here in r²SCAN", "rows": ["In 9 (4 O and 1 H, was 6 O) 1.87 277 202 200 214 0.53", "O 131 (In2GaZn) 2.58 2.16 1.30 1.12 1.43 0.58", "O 119 (In2Zn, was In3Zn) 2.68 2.85 2.87 2.50 3.10 0.66", "O 126 (In3) 2.74 5.82 4.90 4.45 5.21 0.35", "Zn 60 (4 O) 2.83 -26.2 -22.7 -22.7 -23.6 0.96", "O 133 (In2Zn2) 2.84 2.11 2.39 2.18 2.53 0.09", "O 77 (InGaZn) 2.85 -4.85 4.76 4.36 4.97 0.62", "Zn 50 (4 O) 3.01 -37.9 -43.8 -43.8 -46.4 0.80", "O 147 (In2Zn2) 3.10 -3.49 -3.12 -3.00 -3.29 0.47", "Zn 55 (4 O) 3.34 17.4 -14.0 -14.1 -14.8 0.94", "O 152 (In2Zn) 3.39 5.01 4.95 4.44 5.26 0.56", "Ga 36 (4 O) 3.76 15.4 17.1 17.1 17.8 0.56", "In 7 (6 O) 3.76 -150 -121 -119 -127 0.96", "In 3 (5 O) 3.77 275 262 257 277 0.55", "O 95 (InGaZn) 3.79 -4.90 -4.68 -4.33 4.93 1.00", "In 14 (5 O) 3.80 -278 -245 -241 -261 0.96", "O 127 (In2Zn) 3.86 5.53 4.95 4.55 5.23 0.54", "O 74 (In2Ga) 3.88 4.60 4.62 4.29 4.88 0.42", "O 98 (Ga2Zn, was Ga2Zn2) 3.96 4.73 5.48 5.08 5.67 0.48"]}, "run_times": ["r²SCAN ground state, with core levels and field gradients, in VASP, 2 runs (168 to 169 atoms): 593 to 1,178 s each on 16 vCPUs (AMD EPYC, Intel Xeon).", "LAK ground state, with core levels and field gradients, in VASP (169 atoms): 675 s on 16 vCPUs (Intel Xeon).", "HSE06 ground state, with core levels and field gradients, in VASP (169 atoms): 4,039 s on 16 vCPUs (AMD EPYC)."]}